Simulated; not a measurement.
{"formula": "Hf4N3", "space_group": "I4/mmm", "property": "relaxed structure and formation energy", "method": {"name": "r²SCAN", "program": "dft", "known_error": "On compounds other than oxides and halides in our tests, it missed measured formation enthalpies by 0.06 eV per atom and volumes by 1.6% on average. Its competing phases and elements may have used one too. Put on one zero, their energies agreed within 0.13 meV per atom in nine of ten, but about one magnetic run in fifty ended in another state."}, "notes": ["A learned potential took the relaxation's first steps, and DFT finished it. No distortion of lower symmetry was looked for, except any that an order of spins or orbitals brings, so the crystal may be unstable against one.", "The values with spin–orbit coupling rest on a further run, with no atom moved. All the others leave it out.", "The hull is built from a list of measured and predicted phases of these elements, in the same method. Most of those were relaxed by a learned potential and then loosely by DFT, which in a few left the potential's cell as it was.", "In our tests the cohesive energies of 22 transition metals missed by 0.4 eV per atom on average, and a compound carries its elements' errors in proportion.", "The states at the Fermi level are averaged over about 0.1 eV.", "A label such as Hf1 counts that element's sites, in the structure's order.", "The formation energy is relative to hcp Hf and N₂ molecules.", "The relaxed crystal is itself among the listed phases, one from the Materials Project."], "values": {"formation_energy_eV_per_atom": -1.621, "energy_above_hull_meV_per_atom": 76, "cohesive_energy_eV_per_atom": 7.31, "band_gap_eV": 0.0, "states_at_fermi_level_per_eV_per_atom": 0.42, "unenhanced_sommerfeld_coefficient_mJ_per_K2_per_mol_of_atoms": 0.98, "density_g_per_cm3": 13.55, "volume_Å3_per_atom": 13.23, "magnetic_order": "none", "formation_energy_with_spin_orbit_eV_per_atom": -1.62, "band_gap_with_spin_orbit_eV": 0.0, "states_at_fermi_level_with_spin_orbit_per_eV_per_atom": 0.4, "dimensions_of_bonding": 3, "is_polar": false, "nearest_neighbours_Å": {"Hf–N": 2.18}, "neighbours": {"Hf1": "4 N (2 at 2.26 and 2 at 2.27 Å) and 12 Hf (4 at 3.14, 4 at 3.19 and 4 at 3.27 Å)", "Hf2": "5 N (1 at 2.18 and 4 at 2.26 Å) and 12 Hf (4 at 3.14, 4 at 3.20 and 4 at 3.27 Å)", "N1": "6 Hf (2 at 2.18 and 4 at 2.26 Å)", "N2": "6 Hf (4 at 2.26 and 2 at 2.27 Å)"}, "lowest_mixture_of_other_formulas": [{"formula": "Hf3N2", "space_group": "R-3m", "share_of_atoms": 0.714, "formation_energy_eV_per_atom": -1.608, "structure_is_from": "the Materials Project"}, {"formula": "HfN", "space_group": "P6_3/mmc", "share_of_atoms": 0.286, "formation_energy_eV_per_atom": -1.918, "structure_is_from": "OQMD"}], "energy_above_that_mixture_meV_per_atom": 76}, "structure": {"cell": {"a": 4.514, "c": 9.092}, "sites": [["Hf", "4c", 0, 0.5, 0], ["Hf", "4e", 0, 0, 0.2399], ["N", "2a", 0, 0, 0], ["N", "4d", 0, 0.5, 0.25]], "relaxed_in": "r²SCAN", "before_relaxation": {"source": "a calculated one from the Alexandria database", "space_group": "I4/mmm", "cell": {"a": 4.528, "c": 9.122}, "sites": [["Hf", "4c", 0, 0.5, 0], ["Hf", "4e", 0, 0, 0.2392], ["N", "2a", 0, 0, 0], ["N", "4d", 0, 0.5, 0.25]]}}, "notes_on_the_results": {"notes": ["Another structure of this formula, one from the Materials Project in space group R3m, lies 23 meV per atom below the crystal. That structure has a formation energy of −1.644 eV per atom and 13.2 Å³ per atom, and is listed with 7 atoms in its primitive cell. On its own mesh of k-points, that structure's gap is zero in r²SCAN (a full calculation may find another magnetic order, and a gap that differs by about 1 eV).", "The HfN in the mixture lies 39 meV per atom below a measured form, which is in space group Fm-3m (COD 1539063).", "No lower state came from starting with parallel or opposed spins."]}, "run_times": {"relaxation_and_ground_state": ["The learned potential PET-MAD, first guess at the structure, which DFT may not use (7 atoms): 11 s on 4 vCPUs (AMD EPYC).", "r²SCAN single point, 11 runs: from 7 s (7 atoms, 400 k-points, light settings) to 23 s (14 atoms, 196 k-points, spin-polarised, light settings) on 4 vCPUs (AMD EPYC), summing to 2.3 min.", "r²SCAN single point, 2 runs (14 atoms, 216 k-points, spin-polarised, light settings): 10 to 13 s each on 16 vCPUs (AMD EPYC).", "r²SCAN relaxation (7 atoms, 400 k-points, 5 steps): 13 s on 4 vCPUs (AMD EPYC).", "r²SCAN relaxation (7 atoms, 972 k-points, 4 steps): 8 s on 16 vCPUs (AMD EPYC).", "r²SCAN single point with band energies (7 atoms, 432 k-points, bands at 210 k-points): 16 s on 4 vCPUs (AMD EPYC).", "r²SCAN single point with density of states (7 atoms, 245 k-points, 1,960-point k-mesh for the density of states): 16 s on 4 vCPUs (AMD EPYC).", "r²SCAN+SOC single point with density of states (7 atoms, 245 k-points, 1,960-point k-mesh for the density of states): 15 s on 16 vCPUs (AMD EPYC).", "Together these used 25 vCPU-minutes."]}}